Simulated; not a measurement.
{"formula": "C15H15NO8", "space_group": "P-1", "property": "point defect", "of": {"defect": "F on O's site", "site": ["O", "2i", 0.0535, 0.111, 0.101]}, "method": {"name": "HSE06 supercell at one k-point, with the atoms held where r²SCAN+rVV10 left them after a search in PBEsol, and corrected for its size", "program": "VASP 6.6.1, with our DFT code for the band gap and the permittivities, and pydefect 0.10.1 for the correction"}, "notes": ["Only the nearest neighbours are listed, so longer bonds may be left out.", "The remaining notes are on the crystal's structure and ground state.", "In a crystal of molecules, the gap in r²SCAN+rVV10 was typically 35 to 45% narrower than by G₀W₀ in our tests."], "caution": "Some of these results are doubtful; see the notes after them.", "values": {"host_band_gap_eV": 3.27, "stable_charges": [1, 0], "transition_levels": [{"charges": "+1/0", "above_valence_band_eV": 1.36, "below_conduction_band_eV": 1.91}]}, "structure": {"cell": {"a": 7.743, "b": 7.926, "c": 13.184, "alpha": 75.27, "beta": 75.21, "gamma": 70.94}, "sites": [["C", "2i", 0.0392, 0.0692, 0.2931], ["C", "2i", 0.0874, 0.9782, 0.1975], ["C", "2i", 0.1071, 0.752, 0.888], ["C", "2i", 0.1365, 0.6329, 0.9923], ["C", "2i", 0.144, 0.5341, 0.656], ["C", "2i", 0.1679, 0.8227, 0.6895], ["C", "2i", 0.171, 0.4119, 0.5912], ["C", "2i", 0.2009, 0.6928, 0.6156], ["C", "2i", 0.2184, 0.7198, 0.7949], ["C", "2i", 0.2546, 0.4504, 0.4848], ["C", "2i", 0.2828, 0.7288, 0.5079], ["C", "2i", 0.2948, 0.8836, 0.1625], ["C", "2i", 0.31, 0.6078, 0.4416], ["C", "2i", 0.3314, 0.3818, 0.0843], ["C", "2i", 0.3964, 0.1269, 0.8454], ["H", "2i", 0.0203, 0.7892, 0.1594], ["H", "2i", 0.0704, 0.9664, 0.3637], ["H", "2i", 0.0786, 0.5055, 0.7394], ["H", "2i", 0.1262, 0.1598, 0.2794], ["H", "2i", 0.1284, 0.2889, 0.6227], ["H", "2i", 0.2239, 0.3116, 0.1141], ["H", "2i", 0.253, 0.9169, 0.6521], ["H", "2i", 0.3259, 0.8522, 0.4758], ["H", "2i", 0.3444, 0.6086, 0.7965], ["H", "2i", 0.3328, 0.4572, 0.1422], ["H", "2i", 0.3252, 0.0688, 0.8082], ["H", "2i", 0.3762, 0.6321, 0.3585], ["H", "2i", 0.356, 0.2746, 0.8244], ["H", "2i", 0.3665, 0.0867, 0.9321], ["H", "2i", 0.4665, 0.2875, 0.0635], ["O", "2i", 0.0198, 0.649, 0.0742], ["O", "2i", 0.0164, 0.1422, 0.7825], ["O", "2i", 0.0535, 0.111, 0.101], ["O", "2i", 0.2399, 0.1785, 0.4592], ["O", "2i", 0.2967, 0.5052, 0.9857], ["O", "2i", 0.3447, 0.7684, 0.108], ["O", "2i", 0.3636, 0.3502, 0.3243], ["O", "2i", 0.4069, 0.9457, 0.1948], ["N", "2i", 0.288, 0.3178, 0.4182]], "relaxed_in": "r²SCAN+rVV10", "starting_structure": "a measured one from the Crystallography Open Database"}, "ground_state": {"method": "r²SCAN+rVV10", "program": "our DFT code", "energy_above_hull_meV_per_atom": 325, "magnetic_order": "none"}, "notes_on_the_results": {"notes": ["Charges from +1 to −1 were calculated, in a supercell of 156 atoms whose images lie 9.1 Å apart. There, at one mean-value k-point, away from Γ, VASP relaxed 13 defect structures with PBEsol, and then, with r²SCAN+rVV10, the best at each charge that the defect held. A relaxation stops, often at its first step in the second functional, once it is predicted to gain under 4 meV more in the first or 8 meV in the second, and that gain is counted. One that runs out of steps may have up to 50 meV left. The size correction (after Kumagai and Oba) uses a static permittivity of 2.9 to 3.7 by axis. Of two sites it is on the one that is lowest at a charge of +1, by 0.26 eV in PBEsol. Its other charges were started only there, and on another site its levels may differ. Of the eight sites that O has, only three were calculated.", "VASP then ran HSE06 on two of the defect's structures and on the perfect cell, with the atoms held. Those are the states that were stable in r²SCAN or might become so, and the hybrid hasn't tested any other charge. The valence-band top is the perfect cell's highest level, moved by r²SCAN's step from its k-point to the true top, and the gap of 3.3 eV is HSE06's by our DFT code.", "As the Fermi level rises through the gap, the defect's charge goes from +1 to 0. (+1/0) lies 1.36 eV above the valence-band top and 1.91 eV below the conduction-band bottom. No negative state was found to be stable in the gap.", "Counting from the valence-band top, the study from r²SCAN+rVV10's energies, in the same gap, has (+1/0) at 1.33 eV.", "At a charge of +1, it has 1 C at 1.37 Å, where O had 2 C at 1.36 to 1.45 Å (of which 1 C is now 2.35 Å away), and lies 0.5 Å off the site. At a charge of 0, with one unpaired electron and 46% of the atoms' spin on one C, it has 1 C at 1.36 Å, where O had 2 C at 1.36 to 1.45 Å (of which 1 C is now 2.59 Å away), and lies 0.6 Å off the site.", "It didn't settle on every site, so a lower one may have been missed.", "HSE06 often makes so wide a gap too narrow, by a few tenths of an eV or, in the widest, by over 2 eV, so levels may lie further from one edge or both than is given, and one just inside the true gap may be missed."], "on_the_method": {"known_error": "Twenty donors' levels were 0.13 eV from measured ones on average, but the eight deeper than 0.1 eV were 0.3 off and the worst 1.2."}}, "run_times": {"this_property": ["Our DFT code, r²SCAN single point, 2 runs (78 atoms): 13 s (18 k-points) and 26 s (75 k-points) on 16 vCPUs.", "Our DFT code, r²SCAN single point with band energies, 3 runs (78 atoms): from 31 s (18 k-points, bands at 60 k-points) to 48 s (18 k-points, bands at 96 k-points) on 16 vCPUs (Intel Xeon), summing to 2.0 min.", "Our DFT code, HSE06 single point with band energies (78 atoms, 12 k-points, bands at 3 k-points): 6.3 min on 32 vCPUs (Intel Xeon).", "Our DFT code, r²SCAN DFPT Γ-point phonons, permittivity and Born charges with their ground state (78 atoms, 24 k-points, further k-points of its own for the field's response): 11 min on 16 vCPUs (Intel Xeon).", "pydefect, finite-size charge corrections, 12 runs: 2 to 4 s each on 4 vCPUs, summing to 31 s.", "Its runs, timed or not, include those on the perfect crystal, and the semilocal search for the defect's structures."]}}